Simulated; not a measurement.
{"material": "amorphous Si₇₆Al₈B₈Mg₈ oxide", "family": "silicate glasses and oxynitrides", "design": {"base": "Si", "second": "Al", "second_percent": 8, "third": "B", "third_percent": 8, "fourth": "Mg", "fourth_percent": 8, "nitrogen": 0}, "nominal_atomic_percent": {"Al": 2.82, "B": 2.82, "Mg": 2.82, "O": 64.79, "Si": 26.76}, "method": "One cell of this glass, which learned potentials quenched from the melt and DFT then relaxed. One cell's values scatter about the glass's. Springs kept the hot anions from pairing. So fast a quench leaves more disorder than a real glass has, and the composition may really crystallise or unmix. VASP then calculated the cells in r²SCAN+rVV10 at one k-point, without spin. A cell counts as relaxed if no force is over 0.15 eV/Å. A learned potential proposes how the ions follow a strain or a field, and directions in which it slides are pinned. That can leave one cell's modulus a fifth too high. The moduli are Voigt's averages, an upper bound. Neighbours are counted within 1.32 times the cation's usual distance to its three nearest anions, and their means are over the cations. The mean bond length averages each kind of bond's median. The formation energy is from the elements' crystals and molecules, whose runs had their own cutoff and k-meshes, with no correction. The electrons' responses are plain r²SCAN's. The spectrum is of independent electrons on a finer mesh, with the empty bands raised by HSE06's shift. Tauc's line is fitted where α is 30,000 to 200,000 per cm, and no gap is given where it ends well below the cells' lowest transitions. The index is at 633 nm, from ε∞ in a finite field, with that spectrum's dispersion.", "check_against_measurements": {"summary": "Against measurements on dense films and bulk glasses of oxides and oxynitrides, this method's mean error, and its root-mean-square error in a change, were: density 1% low and 5% (45 cases); Young's modulus 18% low and 21% (29 cases); index 1% high and 3% (34 cases); dielectric constant κ 3% low and 37% (76 cases); Tauc gap 13% low and 23% (31 cases, and 1 with no value). Over amorphous materials of all sorts, they were 1% high and 2% for 50 bond lengths, and 1% high and 13% for 53 coordination numbers. No formation energy or thermal conductivity was compared.", "properties": {"density": {"bar": "met", "least_change_taken_as_resolved": "12%"}, "Young's modulus": {"bar": "missed, with an error in a change of 21% (23% among films), against a bar of 11% and 64% for predicting no change", "least_change_taken_as_resolved": "26%"}, "refractive index": {"bar": "missed, with an error in a change of 4.1% among films, against a bar of 3.5% and 19% for predicting no change", "least_change_taken_as_resolved": "7%"}, "dielectric constant κ": {"bar": "missed, with an error in a change of 37% (45% among films), against a bar of 15% and 90% for predicting no change", "least_change_taken_as_resolved": "45%"}, "Tauc gap": {"bar": "missed, with an error in a change of 23%, against a bar of 9% and 39% for predicting no change", "least_change_taken_as_resolved": "26%"}, "mean bond length": {"bar": "missed, with an error in a change of 2.7% among films, against a bar of 2% and 22% for predicting no change", "least_change_taken_as_resolved": "4%"}, "mean coordination number": {"bar": "missed, with an error in a change of 13% (15% among films), against a bar of 10% and 69% for predicting no change", "least_change_taken_as_resolved": "17%"}}}, "atoms_in_the_cell": {"Al": 3, "B": 3, "Mg": 3, "O": 66, "Si": 27}, "density_g_per_cm3": 2.257, "youngs_modulus_gpa": 68.34, "mean_coordination": 3.972, "mean_bond_length_angstrom": 1.657, "formation_energy_ev_per_atom": -2.917, "static_dielectric_constant": 4.339, "refractive_index": 1.481, "tauc_gap_ev": 7.261, "bulk_modulus_gpa": 43.885, "shear_modulus_gpa": 27.546, "electronic_dielectric_constant": 2.17, "hse06_gap_between_levels_at_gamma_ev": 5.691, "failures": [], "structure_from_the_learned_potential": {"cubic_cell_side_angstrom": 11.354, "positions_angstrom": {"Al": [[10.202, 7.953, 1.954], [3.78, 2.588, 9.58], [4.867, 6.998, 5.535]], "B": [[0.552, 9.347, 10.128], [10.388, 10.786, 1.895], [1.701, 11.212, 3.454]], "Mg": [[5.643, 0.337, 0.056], [1.408, 8.917, 1.722], [7.334, 1.996, 3.634]], "O": [[9.453, 2.831, 6.7], [3.755, 5.79, 8.806], [2.964, 3.023, 2.114], [0.843, 1.807, 1.291], [6.653, 5.556, 1.724], [0.373, 10.435, 9.379], [8.032, 8.937, 9.817], [4.76, 1.101, 9.979], [3.183, 1.618, 8.209], [8.779, 8.197, 0.999], [9.562, 11.008, 0.834], [1.568, 10.184, 4.329], [9.366, 4.625, 4.69], [9.844, 3.137, 0.07], [6.358, 6.864, 6.24], [8.586, 2.513, 9.21], [6.423, 5.94, 8.702], [0.853, 4.261, 0.839], [2.643, 2.867, 10.838], [6.289, 7.804, 0.307], [5.056, 3.643, 9.15], [7.298, 2.973, 5.217], [1.431, 1.148, 3.793], [0.282, 7.351, 1.075], [0.896, 7.253, 5.65], [4.231, 6.545, 1.699], [8.029, 4.943, 6.887], [1.672, 6.33, 10.43], [2.778, 9.016, 6.308], [4.483, 10.556, 3.442], [7.732, 0.89, 7.339], [0.479, 5.199, 3.985], [5.294, 11.153, 7.809], [8.424, 7.375, 7.771], [3.387, 6.499, 6.183], [7.702, 1.298, 0.011], [10.675, 7.478, 3.554], [4.393, 0.803, 1.556], [4.693, 1.76, 3.926], [10.48, 5.659, 10.843], [11.174, 8.204, 10.048], [10.966, 9.587, 2.041], [2.043, 7.211, 3.256], [10.042, 5.048, 2.035], [6.071, 0.02, 5.418], [10.283, 0.804, 8.068], [7.309, 9.693, 7.279], [2.141, 10.926, 2.161], [3.226, 10.435, 9.147], [10.572, 0.415, 2.81], [4.662, 7.638, 3.998], [5.14, 5.547, 10.943], [7.523, 0.417, 2.561], [3.36, 0.104, 5.676], [1.651, 9.415, 11.044], [9.851, 9.586, 7.809], [7.324, 3.829, 11.249], [7.083, 10.267, 0.471], [3.368, 8.892, 2.028], [10.848, 2.918, 3.374], [1.851, 7.443, 8.132], [0.827, 10.747, 6.822], [8.029, 3.288, 2.405], [4.129, 10.247, 0.27], [5.542, 3.122, 1.787], [3.632, 8.048, 10.082]], "Si": [[8.049, 0.128, 1.121], [6.947, 3.967, 1.505], [4.083, 0.381, 8.666], [1.882, 3.004, 0.863], [8.477, 3.823, 5.812], [2.102, 10.413, 5.869], [0.24, 1.664, 2.784], [3.213, 9.547, 10.474], [10.993, 10.729, 7.956], [3.609, 7.504, 2.825], [10.606, 4.467, 0.614], [0.66, 6.793, 4.109], [0.22, 6.85, 10.9], [2.202, 7.506, 6.555], [4.351, 2.234, 2.377], [3.769, 10.562, 1.947], [4.648, 0.27, 4.66], [7.606, 8.724, 0.035], [10.445, 4.471, 3.527], [8.415, 8.919, 8.209], [6.643, 11.137, 6.949], [2.745, 6.874, 9.362], [8.395, 2.712, 10.789], [7.311, 6.263, 7.386], [9.009, 1.777, 7.823], [5.607, 6.418, 0.836], [5.17, 5.198, 9.378]]}}, "structure_relaxed_by_dft": {"cubic_cell_side_angstrom": 11.376, "positions_angstrom": {"Al": [[10.225, 7.992, 1.942], [3.802, 2.604, 9.582], [4.839, 6.983, 5.556]], "B": [[0.55, 9.376, 10.162], [10.424, 10.821, 1.859], [1.702, 11.217, 3.468]], "Mg": [[5.638, 0.336, 0.077], [1.427, 8.925, 1.73], [7.446, 1.99, 3.614]], "O": [[9.438, 2.855, 6.738], [3.796, 5.842, 8.811], [2.989, 3.052, 2.113], [0.901, 1.804, 1.266], [6.646, 5.548, 1.726], [0.353, 10.474, 9.423], [8.031, 8.938, 9.835], [4.763, 1.113, 10.015], [3.194, 1.621, 8.226], [8.794, 8.214, 0.997], [9.578, 11.027, 0.803], [1.553, 10.203, 4.359], [9.402, 4.598, 4.692], [9.856, 3.149, 0.081], [6.31, 6.899, 6.303], [8.611, 2.493, 9.248], [6.472, 5.94, 8.744], [0.857, 4.264, 0.84], [2.688, 2.927, 10.85], [6.295, 7.802, 0.313], [5.069, 3.659, 9.125], [7.318, 2.966, 5.197], [1.444, 1.14, 3.787], [0.288, 7.369, 1.077], [0.883, 7.295, 5.66], [4.222, 6.543, 1.692], [8.014, 4.978, 6.849], [1.685, 6.345, 10.442], [2.788, 9.023, 6.318], [4.476, 10.58, 3.474], [7.724, 0.903, 7.369], [0.477, 5.242, 3.998], [5.302, 11.171, 7.852], [8.436, 7.394, 7.769], [3.351, 6.486, 6.178], [7.708, 1.296, 0.017], [10.694, 7.529, 3.547], [4.388, 0.803, 1.583], [4.646, 1.763, 3.961], [10.511, 5.67, 10.862], [11.205, 8.224, 10.077], [11.002, 9.619, 2.009], [2.034, 7.258, 3.255], [10.078, 5.063, 2.039], [6.064, 0.018, 5.45], [10.291, 0.802, 8.058], [7.324, 9.724, 7.313], [2.138, 10.91, 2.176], [3.225, 10.463, 9.179], [10.608, 0.445, 2.757], [4.669, 7.603, 4.008], [5.144, 5.54, 10.96], [7.556, 0.402, 2.558], [3.356, 0.092, 5.711], [1.653, 9.439, 11.079], [9.866, 9.6, 7.851], [7.323, 3.82, 11.269], [7.092, 10.277, 0.46], [3.406, 8.9, 2.033], [10.928, 2.939, 3.349], [1.863, 7.469, 8.152], [0.827, 10.742, 6.859], [8.075, 3.297, 2.384], [4.135, 10.275, 0.284], [5.575, 3.1, 1.822], [3.637, 8.077, 10.116]], "Si": [[8.065, 0.11, 1.107], [6.96, 3.963, 1.508], [4.087, 0.383, 8.701], [1.915, 3.029, 0.851], [8.482, 3.832, 5.813], [2.1, 10.422, 5.896], [0.281, 1.672, 2.758], [3.213, 9.577, 10.509], [11.008, 10.747, 7.986], [3.614, 7.506, 2.828], [10.631, 4.478, 0.614], [0.65, 6.839, 4.115], [0.233, 6.862, 10.922], [2.192, 7.519, 6.569], [4.358, 2.237, 2.405], [3.776, 10.578, 1.968], [4.639, 0.274, 4.692], [7.611, 8.726, 0.034], [10.487, 4.48, 3.528], [8.427, 8.933, 8.229], [6.643, 11.159, 6.978], [2.763, 6.902, 9.38], [8.408, 2.709, 10.823], [7.312, 6.287, 7.403], [9.01, 1.777, 7.845], [5.603, 6.414, 0.833], [5.192, 5.211, 9.388]]}}, "run_times": ["melt and quench on the learned potential PET-MAD-S 1.6 (with VASP's single points, to correct its pressure), 6 runs (97 to 102 atoms): 6,809 to 7,817 s each on 4 vCPUs (AMD EPYC).", "r²SCAN+rVV10 relaxation in VASP, 6 runs (97 to 102 atoms): 204 to 905 s each on 16 vCPUs (AMD EPYC, Intel Xeon).", "r²SCAN response to a field in VASP, 4 runs (100 to 102 atoms): 912 to 1,320 s each on 16 vCPUs (AMD EPYC).", "r²SCAN response to a field in VASP (again, by damped steps, as the Born charges had missed their sum rule), 4 runs (100 to 102 atoms): 1,031 to 2,657 s each on 16 vCPUs (AMD EPYC, Intel Xeon).", "r²SCAN+rVV10 force constants in VASP, 4 runs (100 to 102 atoms): 460 to 884 s each on 16 vCPUs (AMD EPYC, Intel Xeon).", "r²SCAN+rVV10 elastic constants in VASP, 6 runs (97 to 102 atoms): 923 to 1,634 s each on 16 vCPUs (AMD EPYC, Intel Xeon).", "HSE06 levels in VASP, 4 runs (100 to 102 atoms): 162 to 381 s each on 16 vCPUs (AMD EPYC, Intel Xeon).", "r²SCAN optical spectrum in VASP, 4 runs (100 to 102 atoms): 551 to 823 s each on 16 vCPUs (AMD EPYC)."]}